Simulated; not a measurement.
{"material": "amorphous Sb₃₁As₂₆Se₃₂Te₁₁", "family": "infrared chalcogenide glasses", "design": {"base": "Se", "second": "Te", "second_percent": 11, "third": "Sb", "third_percent": 31, "fourth": "As", "fourth_percent": 26}, "nominal_atomic_percent": {"As": 26.0, "Sb": 31.0, "Se": 32.0, "Te": 11.0}, "method": "A learned potential (a NEP) cooled 6 melts of about 100 atoms (starting temperature 1200 K) at 0.7 K/ps, under 0.3 GPa, and another, PET-MAD, annealed them. r²SCAN+rVV10 then relaxed each glass's atoms and volume at 0 K. The melts were cooled under a load, which was chosen to bring six trial glasses near their measured densities. So fast a quench leaves more disorder than a real glass has, and the composition may really crystallise or unmix. VASP then calculated the cells in r²SCAN+rVV10 at one k-point, without spin. A cell counts as relaxed if no force is over 0.15 eV/Å. A learned potential proposes how the ions follow a strain or a field, and directions in which it slides are pinned. That can leave one cell's modulus a fifth too high. The moduli are Voigt's averages, an upper bound. Neighbours are counted within 0.4 Å of the sum of their covalent radii but not across four-membered rings, and their means are over the atoms. The mean bond length averages each kind of bond's median. The formation energy is from the elements' crystals and molecules, whose runs had their own cutoff and k-meshes, with no correction. The electrons' responses are plain r²SCAN's. The spectrum is of independent electrons on a finer mesh, with the empty bands raised by HSE06's shift. Tauc's line is fitted where α is 100,000 to 400,000 per cm. The index is at 1550 nm, from that spectrum alone. The index leaves out the defects' absorption, below the Tauc gap or under 0.25 eV in r²SCAN. A nearly gapless cell's index can be a fifth from the others'.", "check_against_measurements": {"summary": "Against measurements on chalcogenide films and glasses, this method's mean error, and its root-mean-square error in a change, were: density 3% low and 4% (32 cases, and 1 with no value); Young's modulus 14% low and 20% (32 cases); index 7% high and 11% (18 cases); dielectric constant κ 4% high and 24% (8 cases, and 2 with no value); Tauc gap 22% low and 29% (27 cases). Over amorphous materials of all sorts, they were 1% high and 2% for 50 bond lengths, and 1% high and 13% for 53 coordination numbers. Between like materials the Tauc gap did no better than predicting no change. There were too few cases to judge dielectric constant κ. No formation energy or thermal conductivity was compared.", "properties": {"density": {"bar": "met", "least_change_taken_as_resolved": "10%"}, "Young's modulus": {"bar": "missed, with an error in a change of 20%, against a bar of 13% and 44% for predicting no change", "least_change_taken_as_resolved": "22%"}, "refractive index": {"bar": "missed, with an error in a change of 11%, against a bar of 3.5% and 22% for predicting no change", "least_change_taken_as_resolved": "13%"}, "mean bond length": {"bar": "missed, with an error in a change of 2.7% among films, against a bar of 2% and 22% for predicting no change", "least_change_taken_as_resolved": "4%"}, "mean coordination number": {"bar": "missed, with an error in a change of 13% (15% among films), against a bar of 10% and 69% for predicting no change", "least_change_taken_as_resolved": "17%"}}, "failed": {"Tauc gap, between like materials": "an error in a change of 29%, against a bar of 9% and 24% for predicting no change"}}, "remarks": ["Tauc's line is fitted to the cells' mean r²SCAN spectrum of independent electrons, raised by that much, where α is 100,000 to 400,000 cm⁻¹."], "density_g_per_cm3": {"mean": 5.282, "standard_error": 0.023, "cells": 6}, "youngs_modulus_gpa": {"mean": 20.62, "standard_error": 0.727, "cells": 6}, "refractive_index": {"mean": 4.152, "standard_error": 0.085, "cells": 4}, "static_dielectric_constant": {"mean": 27.945, "standard_error": 1.704, "cells": 2}, "tauc_gap_ev": {"mean": 0.806, "standard_error": 0.037, "cells": 4}, "mean_coordination": {"mean": 2.71, "standard_error": 0.013, "cells": 6}, "mean_bond_length_angstrom": {"mean": 2.652, "standard_error": 0.003, "cells": 6}, "formation_energy_ev_per_atom": {"mean": -0.037, "standard_error": 0.004, "cells": 6}, "reuss_lower_bound_on_youngs_modulus_gpa": 18.481, "neighbours": {"As": {"As": {"number": 1.667, "median_distance_angstrom": 2.49}, "Sb": {"number": 0.801, "median_distance_angstrom": 2.714}, "Se": {"number": 0.436, "median_distance_angstrom": 2.42}, "Te": {"number": 0.167, "median_distance_angstrom": 2.656}}, "Sb": {"As": {"number": 0.672, "median_distance_angstrom": 2.714}, "Sb": {"number": 0.118, "median_distance_angstrom": 2.933}, "Se": {"number": 1.812, "median_distance_angstrom": 2.65}, "Te": {"number": 0.618, "median_distance_angstrom": 2.882}}, "Se": {"As": {"number": 0.354, "median_distance_angstrom": 2.42}, "Sb": {"number": 1.755, "median_distance_angstrom": 2.65}}, "Te": {"As": {"number": 0.394, "median_distance_angstrom": 2.656}, "Sb": {"number": 1.742, "median_distance_angstrom": 2.882}, "Te": {"number": 0.03, "median_distance_angstrom": 2.785}}}, "spectrum": {"note": "Near and below the gap it includes the defect states that so fast a quench leaves.", "photon_energy_ev": [0.3, 0.8, 1.3, 1.8, 2.3, 2.8, 3.3, 3.8], "epsilon_2": [0.0, 2.677, 5.614, 9.745, 13.753, 15.999, 15.922, 14.442]}, "notes_on_the_results": {"remarks": ["Cell 1 gave no response to a field. Its Born charges missed their sum rule by over 0.1 e an atom, as a stalled run's can, and it is left out.", "Cell 3 gave no response to a field. Its ε∞ was very uneven or far too large, as a level in the gap can make it, and is left out.", "HSE06's highest filled and lowest empty levels at Γ, which may be a defect's, lie 0.74, 1.11, 0.73, 0.82 eV apart in the cells. It puts the six levels on each side of the gap 0.32 eV further apart, on average, than r²SCAN does.", "The cells' own indices are 4.382, 4.037, 4.165, 4.015, and those cells' mean density is 5.285 g/cm³."]}, "run_times": ["melt and quench on a learned NEP in LAMMPS, and an anneal on PET-MAD-S 1.6, 6 runs (99 to 101 atoms): 1,042 to 1,089 s each on 4 vCPUs (Intel Xeon).", "r²SCAN+rVV10 relaxation in VASP, 6 runs (99 to 101 atoms): 309 to 1,557 s each on 16 vCPUs (AMD EPYC, Intel Xeon).", "r²SCAN response to a field in VASP, 4 runs (99 to 101 atoms): 1,604 to 5,087 s each on 16 vCPUs (AMD EPYC, Intel Xeon).", "r²SCAN+rVV10 elastic constants in VASP, 6 runs (99 to 101 atoms): 659 to 1,147 s each on 16 vCPUs (AMD EPYC, Intel Xeon).", "HSE06 levels in VASP, 4 runs (99 to 101 atoms): 157 to 279 s each on 16 vCPUs (AMD EPYC, Intel Xeon).", "r²SCAN optical spectrum in VASP, 4 runs (99 to 101 atoms): 375 to 502 s each on 16 vCPUs (AMD EPYC, Intel Xeon).", "r²SCAN+rVV10 force constants in VASP, 3 runs (99 to 101 atoms): 551 to 2,365 s each on 16 vCPUs (AMD EPYC)."]}